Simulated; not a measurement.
{"formula": "GaVMoO6", "space_group": "P4_2nm", "property": "magnetic ordering temperature, exchange couplings and magnons", "method": {"name": "r²SCAN+U (U = 1 eV on V and 2.7 eV on Mo) fit to collinear orders' energies, with a classical Monte Carlo", "program": "The DFT code and UppASD 6.0.2", "known_error": "On oxides and fluorides with a U it was mostly too low, and came within a quarter of the measured ordering temperature for 7 of 9 in our first test but only 1 of 11 in a second, where it gave 0.1 to 2 times the measured one, and it was far too high for a ferromagnetic iodide."}, "notes": ["The couplings are from the energies of collinear orders, with the relaxed crystal held. 21 runs were made, in cells of up to 36 atoms. The k-meshes have 24 to 75 points.", "The magnons are from linear spin-wave theory without anisotropy.", "The Curie–Weiss temperature is much rougher than an ordering temperature, and can have the wrong sign where couplings compete.", "A coupling's neighbours are the number of such pairs that an atom of its first site has, on average.", "With the same couplings, quantum spins S would have mean-field and Curie–Weiss temperatures (S + 1)/S times as large as these classical ones.", "With a U the couplings and magnons may still be too strong. Classical spins order too low, which can hide that in the temperature.", "The remaining notes are on the crystal's structure and ground state.", "The gap in r²SCAN+U may be too narrow, but a U on Mo or W can also open a gap in a crystal that is really a metal.", "r²SCAN+U can choose the wrong magnetic order, or give one to a crystal that really has none.", "A U can give moments to a compound with one d electron that really has none, as it does the metal SrVO₃, and VO₂, whose ions really pair."], "structure": {"cell": {"a": 4.502, "c": 9.159}, "sites": [["Ga", "2a", 0, 0, 0], ["V", "2a", 0, 0, 0.3369], ["Mo", "2a", 0, 0, 0.665], ["O", "4c", 0.1957, 0.1957, 0.4982], ["O", "4c", 0.201, 0.201, 0.1691], ["O", "4c", 0.2054, 0.2054, 0.8336]], "relaxed_in": "r²SCAN+U (U = 1 eV on V and 2.7 eV on Mo)", "starting_structure": "a calculated one from the Alexandria database"}, "values": {"neel_temperature_K": 25, "mean_field_temperature_K": 51, "curie_weiss_temperature_K": 44, "model_keeps_the_order": true, "magnon_bandwidth_meV": 55, "fastest_magnon_speed_km_per_s": 2.2, "slowest_magnon_speed_km_per_s": 0.79, "mean_spins_with_what_they_induce_μB": {"V": 1.0, "Mo": 1.0}, "chief_couplings": [{"pair": "V–Mo", "distance_Å": 3.0, "neighbours": 1, "spins": "parallel", "J_meV": 6.72}, {"pair": "V–Mo", "distance_Å": 3.55, "neighbours": 2, "spins": "parallel", "J_meV": 3.32}, {"pair": "V–Mo", "distance_Å": 3.55, "neighbours": 2, "spins": "opposed", "J_meV": 0.41}, {"pair": "V–Mo", "distance_Å": 5.41, "neighbours": 4, "spins": "opposed", "J_meV": 0.09}, {"pair": "V–Mo", "distance_Å": 6.15, "neighbours": 1, "spins": "opposed", "J_meV": -0.57}, {"pair": "V–Mo", "distance_Å": 7.04, "neighbours": 2, "spins": "parallel", "J_meV": -0.02}, {"pair": "V–V", "distance_Å": 4.5, "neighbours": 4, "spins": "opposed", "J_meV": 0.25}, {"pair": "V–V", "distance_Å": 5.58, "neighbours": 4, "spins": "parallel", "J_meV": -0.21}, {"pair": "V–V", "distance_Å": 5.58, "neighbours": 4, "spins": "opposed", "J_meV": -0.02}, {"pair": "V–V", "distance_Å": 6.37, "neighbours": 2, "spins": "parallel", "J_meV": -0.16}, {"pair": "Mo–Mo", "distance_Å": 4.5, "neighbours": 4, "spins": "opposed", "J_meV": 0.03}, {"pair": "Mo–Mo", "distance_Å": 5.58, "neighbours": 4, "spins": "opposed", "J_meV": -0.96}, {"pair": "Mo–Mo", "distance_Å": 5.58, "neighbours": 4, "spins": "parallel", "J_meV": -0.05}, {"pair": "Mo–Mo", "distance_Å": 6.37, "neighbours": 2, "spins": "parallel", "J_meV": -0.41}]}, "ground_state": {"method": "r²SCAN+U", "program": "dft", "energy_above_hull_meV_per_atom": 18, "magnetic_order": "antiferromagnetic"}, "notes_on_the_results": {"notes": ["They are fitted to E = −Σ J e·e over pairs of unit vectors, so a positive J favours parallel spins. There are 14 couplings, out to 7.0 Å, which take in those of longer bonds. The fit has no separate term for 2 bonds within that reach. The fit misses the energies by 0.01 meV per spin, where those energies span 15 meV per spin.", "All of one atom's couplings add up to: V +10.6, Mo +15.4 meV. In such a sum each counts as positive where it favours this order. In the model, parallel spins lie 0.81 meV per spin above this order, with the structure held.", "In the model this order is stable against every small turn, so no spiral, canting or other order lies lower."]}, "run_times": {"this_property": ["r²SCAN+U single point, 14 runs (spin-polarised): from 21 s (18 atoms, 75 k-points) to 59 s (36 atoms, 24 k-points) on 4 vCPUs (AMD EPYC), summing to 8.8 min.", "r²SCAN+U single point, 7 runs (36 atoms, spin-polarised): from 14 s to 30 s (both of those: 24 k-points) on 16 vCPUs (AMD EPYC), summing to 2.4 min.", "UppASD, classical Heisenberg Monte Carlo temperature scan with the model's ground state and spin waves (8 spins and 104 couplings per cell, supercells of some thousands of spins): 29 s on 16 vCPUs (AMD EPYC).", "Together these used 81 vCPU-minutes."]}}